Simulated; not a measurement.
{"property": "charge levels of a point defect", "host": "zinc-blende GaP", "formula": "GaP", "space_group": "F-43m", "defect": "Se on a site of P", "symbol": "Se_P", "method": "The defects' values and the gaps are calculated by DFT, and not measured. The main ones are the hybrid HSE06's, with r²SCAN's beside them where those were obtained. The program is the DFT code, a plane-wave PAW code, at 420 eV, with one mean-value k-point in each supercell. In every functional the cell is held at r²SCAN's lattice, and the host's sites and the distances between them are r²SCAN's. At each charge r²SCAN relaxed many starts in the small cell (sites, bonds made or broken, spins and random moves), and the best of those in the main cell. HSE06 then relaxed the best few at the charges that might be stable, with further starts where a carrier might settle on one atom. In the main cell the lowest states' energies add r²SCAN's change from that k-point to a 2×2×2 mesh. Charged cells have Kumagai and Oba's correction (Phys. Rev. B 89, 195205), by our own code, with the static permittivity. Band edges are the perfect crystal's in the same functional, a hybrid's from a coarse mesh plus r²SCAN's change to a fine one, and they aren't shifted to the measured gap. As a check of the size, r²SCAN's lowest structures were relaxed again in the large cell. There is no spin–orbit coupling, dispersion term or vibrational energy. Each run's spin is collinear and fixed. Open shells with no net spin were tried only on dangling bonds in a covalent crystal, or where some moments had turned over by themselves. Holes on separate anions were mostly tried only with parallel spins, so their net spin is undecided.", "known_error": "Against 60 measured levels of pairs, most of them in Si and none a deep one in an oxide, this method's HSE06 missed by 0.09 eV on average and by at most 0.42, so close levels or spins may be in the wrong order, and 14 of the 60 came out metastable or at or beyond a band's edge. Against 18 measured binding energies HSE06 missed by 0.21 eV on average and by at most 0.74, nearly always binding too strongly. Other functionals' values weren't checked against measurements. Levels in wide-gap oxides and nitrides are probably less sure, since they move with the share of exact exchange. The large cell moved about 95% of r²SCAN's levels and bindings by 0.09 eV or less, though it tends to move a layered host's further. Searching 61 defects again, with three times the random moves, found a lower state in HSE06 for 5 of them, by 0.2 to 0.5 eV, and at 7 of 183 stable charges.", "definitions": "Each charge has the lowest sites, shape and spin that were found for it, so a level may join states on unlike sites. Levels are thermodynamic. Stable charges, structures and unlabelled values are HSE06's. A level at or just beyond an edge is of a localised state, and may lie inside the real gap, above all where HSE06's is too narrow. Another functional's values are for the same charges, from its own valence band, and may lie outside its own gap. They're left out where no such state was obtained in it, or its lowest isn't counted. A state isn't counted if a carrier has over 30% of its weight spread on the far half of the atoms, so shallow, hydrogen-like levels are missing, and such a donor or acceptor shows as charged across the gap. Nor is one in which the host breaks down at an extreme charge, by joining its anions with more holes than the parts bring or by further atoms leaving their sites, though most that have a milder charge's shape do count, as do most pairs with v_O at +2. Such states weren't searched in full. A state's energy is its cell's less the perfect cell's, with its electrons exchanged at the valence band's top and no reservoir for its atoms. Its nearest atoms are in Å from its middle. An atom's moment is the spin in its share of the cell, which can be a neighbour's dangling bond's. A small v is a vacancy.", "notes_with_values_in_HSE06_unless_they_name_another_method": [], "band_gap_eV": {"HSE06": 2.24, "r2SCAN": 1.84}, "stable_charges_in_HSE06": [1], "charge_transition_levels": [], "states": [{"method": "HSE06, with r²SCAN's change to the finer mesh in its energy", "charge": 1, "stable_for_fermi_levels_eV": [0.0, 2.24], "net_spin_μB": 0, "structure": "One Se lies on a 4-fold site of P, with 4 Ga at 2.52 Å.", "energy_eV": {"HSE06": -4715.376}, "of_which_Kumagai_Oba_correction_eV": 0.13, "nearest_atoms": ["Se 0.00 0.00 0.00", "Ga 1.46 -1.46 1.46", "Ga -1.46 -1.46 -1.46", "Ga -1.46 1.46 1.46", "Ga 1.46 1.46 -1.46"]}, {"method": "HSE06, with r²SCAN's change to the finer mesh in its energy", "charge": -1, "stable_for_fermi_levels_eV": null, "net_spin_μB": 0, "structure": "One Se lies on a 4-fold site of P, with 3 Ga at 2.46 Å. One Ga lies between the sites, with 3 P at 2.36 Å and 3 Ga at 2.93 to 2.94 Å. A 4-fold site of Ga is empty, 2.25 Å from the Se and 1.21 Å from the Ga. Those two atoms are 3.46 Å apart.", "energy_eV": {"HSE06": -4710.668}, "of_which_Kumagai_Oba_correction_eV": 0.079}], "search": {"charges_tried": [-3, -2, -1, 0, 1, 2, 3], "r2SCAN_relaxations_in_the_small_cell": 232, "r2SCAN_relaxations_in_the_main_cell": 12, "HSE06_relaxations": 4}, "host_crystal": {"lattice": "relaxed in r²SCAN", "primitive_cell_Å": ["2.7255 -2.7255 0.0000", "-2.7255 0.0000 -2.7255", "2.7255 2.7255 0.0000"], "atoms_Å": ["Ga 0.0000 0.0000 0.0000", "P 1.3628 -1.3628 -1.3627"], "static_permittivity_in_r2SCAN_xx_yy_zz": [11.4, 11.4, 11.4], "supercells": {"small": {"atoms": 64, "nearest_image_Å": 10.9}, "main": {"atoms": 216, "nearest_image_Å": 16.4, "matrix": [[-3, -6, -3], [-3, 0, 3], [-3, 0, -3]], "k_point": [0.23, -0.23, -0.25]}, "large": {"atoms": 512, "nearest_image_Å": 21.8}}}, "run_times": ["search of many r²SCAN relaxations, four at a time, in the small cell, 7 runs (64 atoms): 314 to 1,189 s each on 16 vCPUs (AMD EPYC, Intel Xeon).", "r²SCAN relaxation, in the main cell, 13 runs: 4 to 8 s each on one H100.", "HSE06 band edges, in the primitive cell (2 atoms): 6 s on 32 vCPUs (AMD EPYC).", "r²SCAN band edges, in the primitive cell, 2 runs (2 atoms): 5 to 24 s each on 32 vCPUs (AMD EPYC).", "HSE06 relaxation, in the main cell, 5 runs: 10 to 26 s each on one H100.", "r²SCAN single point, in the main cell on 2×2×2 k-points, 9 runs: 7 to 13 s each on one H100.", "r²SCAN single point, in the main cell, 4 runs: 4 to 6 s each on one H100.", "r²SCAN relaxation, in the large cell, 4 runs: 11 to 27 s each on one H100."]}